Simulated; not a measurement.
{"formula": "HfAl2", "space_group": "P6_3/mmc", "property": "relaxed structure and ground state", "method": {"name": "optB86b-vdW", "program": "VASP 6.6.1", "in_general": "The crystal is relaxed with density functional theory in VASP, a plane-wave PAW code, using optB86b-vdW, a nonlocal van der Waals functional, with spin. DFT starts from a learned potential's guess (PET-MAD or PET-OMat) where that lies near the starting structure, and from the starting structure too where the guess goes far. A few collinear magnetic orders are tried wherever a moment survives, and the relaxation keeps the starting symmetry unless such an order lowers it. All this is at 0 K, for perfectly ordered crystals, without zero-point energy, spin–orbit coupling or a Hubbard U. VASP gives the energies, forces and stresses, and our own optimiser moves the atoms and the cell, with the stress corrected for the finite cutoff."}, "structure": {"cell": {"a": 5.23, "c": 8.663}, "sites": [["Hf", "4f", "1/3", "2/3", 0.0643], ["Al", "2a", 0, 0, 0], ["Al", "6h", 0.8291, 0.6582, 0.25]], "relaxed_in": "optB86b-vdW", "starting_structure": "a calculated one from the Materials Project", "before_relaxation": {"space_group": "P6_3/mmc", "cell": {"a": 5.221, "c": 8.656}, "sites": [["Hf", "4f", "1/3", "2/3", 0.0648], ["Al", "2a", 0, 0, 0], ["Al", "6h", 0.8293, 0.6586, 0.25]]}}, "values": {"volume_Å3_per_atom": 17.1, "density_g_per_cm3": 7.52, "formation_energy_eV_per_atom": -0.443, "band_gap_eV": 0.0, "magnetic_order": "none"}, "notes_on_the_results": {"notes": ["Relaxed HfAl₂: space group P6_3/mmc, 12 atoms in the primitive cell, 17.10 Å³ per atom, 7.52 g/cm³", "Neighbours: Hf has 12 Al (9 at 3.07 and 3 at 3.09 Å) and 4 Hf at 3.22 Å. Al1 has 6 Al at 2.66 Å and 6 Hf at 3.07 Å [icosahedron]. Al2 has 6 Al (2 at 2.55, 2 at 2.66 and 2 at 2.68 Å) and 6 Hf (4 at 3.07 and 2 at 3.09 Å) [icosahedron].", "Formation energy: −0.443 eV per atom, from hcp Hf (space group P6_3/mmc) and fcc Al (space group Fm-3m).", "Magnetism: no moments. No lower state came from starting with parallel spins.", "Band gap (optB86b-vdW): none, so it is a metal. The density of states at the Fermi level, averaged over about 0.1 eV, is 0.33 per eV per atom."]}, "run_times": {"this_calculation": ["VASP, optB86b-vdW single point, 4 runs (12 atoms): from 47 s (144 k-points, light settings) to 2.1 min (144 k-points, spin-polarised, light settings) on 16 vCPUs (AMD EPYC), summing to 5.1 min.", "The learned potential PET-OMat, finite-difference Hessian to precondition DFT's relaxation, 2 runs (12 atoms): 9 to 12 s each on 4 vCPUs.", "VASP, optB86b-vdW relaxation, 2 runs (12 atoms): 2.3 min (320 k-points, 3 steps) and 2.6 min (144 k-points, 4 steps) on 16 vCPUs (AMD EPYC).", "VASP, optB86b-vdW single point with band energies (12 atoms, 320 k-points, bands at 292 k-points): 4.2 min on 16 vCPUs (AMD EPYC).", "Together these used 3.8 vCPU-hours."]}}